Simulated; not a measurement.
{"formula": "La3GeS2", "space_group": "Immm", "property": "relaxed structure and formation energy", "method": {"name": "r²SCAN+rVV10", "program": "dft"}, "notes": ["A learned potential took the relaxation's first steps, and DFT finished it. No distortion of lower symmetry was looked for, except any that an order of spins or orbitals brings, so the crystal may be unstable against one.", "The hull is built from a list of measured and predicted phases of these elements, in the same method. Most of those were relaxed by a learned potential and then loosely by DFT, which in a few left the potential's cell as it was.", "The states at the Fermi level are averaged over about 0.1 eV.", "A label such as La1 counts that element's sites, in the structure's order.", "The formation energy is relative to double hcp La, diamond Ge and orthorhombic S₈."], "caution": "Some of these results are doubtful; see the notes after them.", "values": {"formation_energy_eV_per_atom": -2.019, "energy_above_hull_meV_per_atom": 0, "cohesive_energy_eV_per_atom": 5.84, "band_gap_eV": 0.0, "states_at_fermi_level_per_eV_per_atom": 0.33, "unenhanced_sommerfeld_coefficient_mJ_per_K2_per_mol_of_atoms": 0.77, "density_g_per_cm3": 5.64, "volume_Å3_per_atom": 27.16, "magnetic_order": "none", "dimensions_of_bonding": 3, "is_polar": false, "nearest_neighbours_Å": {"La–Ge": 3.0, "La–S": 3.0}, "neighbours": {"La1": "2 Ge at 3.00 Å and 4 S at 3.00 Å", "La2": "4 S (2 at 3.00 and 2 at 3.01 Å) and 2 Ge at 3.02 Å [LaS₄, with angles of 90, 91 and 179°]", "Ge": "6 La (2 at 3.00 and 4 at 3.02 Å) [octahedron]", "S": "6 La (4 at 3.00 and 2 at 3.01 Å) [SLa₆ octahedron]"}, "lowest_mixture_of_other_formulas": [{"formula": "La4GeS3", "space_group": "I4/mmm", "share_of_atoms": 0.667, "formation_energy_eV_per_atom": -2.141, "structure_is_by_analogy": true}, {"formula": "La2GeS", "space_group": "I4_1/amd", "share_of_atoms": 0.333, "formation_energy_eV_per_atom": -1.758, "structure_is_from": "Alexandria"}], "energy_above_that_mixture_meV_per_atom": -6}, "structure": {"cell": {"a": 4.279, "b": 5.996, "c": 12.699}, "sites": [["La", "2a", 0, 0, 0], ["La", "4i", 0, 0, 0.3321], ["Ge", "2d", 0.5, 0, 0.5], ["S", "4j", 0.5, 0, 0.1654]], "relaxed_in": "r²SCAN+rVV10", "before_relaxation": {"source": "a calculated one from the Alexandria database", "space_group": "Immm", "cell": {"a": 4.29, "b": 6.009, "c": 12.711}, "sites": [["La", "2a", 0, 0, 0], ["La", "4i", 0, 0, 0.331], ["Ge", "2d", 0.5, 0, 0.5], ["S", "4j", 0.5, 0, 0.1652]]}}, "notes_on_the_results": {"notes": ["Through its 4 S, La1 shares edges with 4 La, and corners with 12 La (La–S–La 90 to 180°). Through its 4 S, La2 shares edges with 5 La, and corners with 10 La (La–S–La 90 to 180°). That count leaves out Ge.", "Learned potentials relaxed some other structures of this formula and put them higher, and DFT didn't calculate them, so one may still be lower. The nearest is in space group P-3m1, and is estimated to lie about 35 meV per atom higher.", "The relaxed crystal is itself among the listed phases, one built by analogy with a form of Ce₃GeS₂.", "No lower state came from starting with parallel spins."], "on_the_method": {"known_error": "On compounds with a large volume per atom in our tests, it missed measured formation enthalpies by 0.06 eV per atom and volumes by 1.7% on average. Its competing phases and elements may have used any of our builds. Put on one zero, their energies agreed within 0.13 meV per atom in nine of ten, but about one magnetic run in fifty ended in another state."}}, "run_times": {"relaxation_and_ground_state": ["The learned potential PET-MAD, first guess at the structure, which DFT may not use (6 atoms): 13 s on 4 vCPUs (AMD EPYC).", "r²SCAN+rVV10 single point, 5 runs (6 atoms): from 9 s (192 k-points, light settings) to 15 s (540 k-points) on 4 vCPUs (AMD EPYC), summing to 61 s.", "r²SCAN+rVV10 relaxation (6 atoms, 240 k-points, 5 steps): 9 s on 16 vCPUs (AMD EPYC).", "r²SCAN+rVV10 single point with band energies (6 atoms, 243 k-points, bands at 210 k-points): 7 s on 16 vCPUs (AMD EPYC).", "Together these used 9.2 vCPU-minutes."]}}